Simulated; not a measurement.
{"formula": "Au3ScO6", "space_group": "P-1", "property": "point defect", "of": {"defect": "interstitial H"}, "method": {"name": "r²SCAN supercell at one k-point, searched from several starting structures in PBEsol, corrected for its size, and set against HSE06's band edges", "program": "VASP 6.6.1, with our DFT code for the band edges and the permittivity, and pydefect 0.10.1 for the correction"}, "notes": ["Charges from +1 to −1 were calculated, in a supercell of 60 atoms whose images lie 9.6 Å apart. There, at one mean-value k-point, away from Γ, VASP relaxed eleven defect structures with PBEsol, and then, with r²SCAN, the best at each charge that the defect held. A relaxation stops, often at its first step in the second functional, once it is predicted to gain under 4 meV more in the first or 8 meV in the second, and that gain is counted. One that runs out of steps may have up to 50 meV left. The size correction (after Kumagai and Oba) uses a static permittivity of 9.4 to 12.9 by axis.", "Only its likeliest places were calculated, so a lower one may have been missed. Only the nearest neighbours are listed, so longer bonds may be left out. HSE06 often makes so wide a gap too narrow, by a few tenths of an eV or, in the widest, by over 2 eV, so levels may lie further from one edge or both than is given, and one just inside the true gap may be missed. The edges' error also passes into the formation energies of charged states, and of those with a shallow or localised carrier.", "The remaining notes are on the crystal's structure and ground state.", "In our tests on compounds of Rh, Ir, Pd, Pt or Au with oxygen or a halogen, the gap in r²SCAN was typically 30 to 50% narrower than HSE06's, which may itself be too wide."], "caution": "Some of these results are doubtful; see the notes after them.", "structure": {"cell": {"a": 4.367, "b": 5.727, "c": 5.832, "alpha": 67.9, "beta": 87.1, "gamma": 90.82}, "sites": [["Au", "1a", 0, 0, 0], ["Au", "1e", 0.5, 0.5, 0], ["Au", "1f", 0.5, 0, 0.5], ["Sc", "1g", 0, 0.5, 0.5], ["O", "2i", 0.1793, 0.1435, 0.6517], ["O", "2i", 0.2393, 0.6884, 0.154], ["O", "2i", 0.3172, 0.6549, 0.6745]], "relaxed_in": "r²SCAN", "starting_structure": "a guess, made by putting other elements into another crystal's structure, and relaxing or resizing it with learned potentials"}, "values": {"host_band_gap_eV": 2.54, "stable_charges": [1, 0], "further_charges_may_be_stable": true, "transition_levels": [{"charges": "+1/0", "above_valence_band_eV": null, "below_conduction_band_eV": null}], "formation_energy_with_fermi_level_at_valence_band_top_eV": {"+1": -0.62, "0": null}, "formation_energy_with_fermi_level_in_mid_gap_eV": 0.64, "growth_for_these_energies": {"chemical_potentials_from_elements_at_0_K_eV": {"H": -1.48}, "in_equilibrium_with": ["elemental Au", "solid Sc₂O₃ from the Materials Project", "solid ScO(OH) from the Materials Project"]}, "unpaired_electrons": {"+1": 0, "0": 1}}, "ground_state": {"method": "r²SCAN", "program": "our DFT code", "energy_above_hull_meV_per_atom": 0, "magnetic_order": "none"}, "notes_on_the_results": {"notes": ["Aligned by the mean electrostatic potential, HSE06's valence-band top lies 0.84 eV below r²SCAN's, and its conduction-band bottom 0.47 eV above r²SCAN's, whose gap is 1.23 eV with the supercell's settings. These values leave out spin–orbit coupling, which narrows the ground state's gap by 0.02 eV. Unless it is said below, a deep level stays put while those edges move, so its depth changes by that edge's shift.", "It isn't known whether the defect can turn negative.", "At a charge of +1, it has 1 O at 1.06 Å. At a charge of 0 the defect has the localised electron. 40% of its orbital is on one Au, with 36% in all on four O nearby. The Au's 4 bonds to O, of 1.99 to 2.07 Å, lengthen by between 0.06 and 0.14 Å.", "By these energies the crystal can't form from O₂ at 1000 K and 1 bar (−1.10 eV for O), so the growth that needs the least of that gas is taken, whether or not it is the best. From H₂ gas at 1000 K and 1 bar, whatever else that would form, H⁺ costs −1.40 eV with the Fermi level at the valence-band top.", "The following capture's numbers are only for information, and aren't settled, since the energy of one of its two charges isn't. At a charge of 0 the defect can capture a hole from the valence-band top, which frees 1.71 eV. The atoms then move, by 1.8 amu^½ Å in mass-weighted distance, and give 0.46 eV to phonons, so the emission peaks at 1.25 eV. Of that relaxation, 0.12 eV is the correction for the cell's size, mostly for the ions' polarisation beyond it. The motion and its forces are only those within the cell. By the forces that set off that motion, the phonons' mean energy is 61 meV, and so the Huang–Rhys factor is 7.5. That makes the band 0.40 eV wide at half its height in the cold, and 0.44 eV at 300 K. The two states' parabolas cross 0.85 eV up, which is the classical barrier to capture without light. Any error in HSE06's gap passes into these energies.", "At a charge of 0 the electron is loosely trapped. In our tests such ones came out up to 1.1 eV deeper than in HSE06, so that charge's energy and levels aren't settled.", "These numbers aren't settled, and are only for information. With the Fermi level at the valence-band top, the formation energy came out at 1.09 eV at a charge of 0. A localised carrier's energy is from an orbital of the distorted cell without it, and moves with its band edge from r²SCAN to HSE06. Counted from the valence-band top, the runs put the level (+1/0) at 1.71 eV.", "Steam and hydrogen's other gaseous compounds are counted only as solids at 0 K, so in a crystal that hydrogen reduces easily the true formation energy is higher. With the Fermi level less than 0.62 eV above the valence-band top its energy is below zero, so it would form until it had pushed the Fermi level back."], "on_the_method": {"known_error": "This sort of defect wasn't checked systematically, but donors' levels deeper than 0.1 eV were 0.4 eV from measured ones on average, and anion vacancies' 0.6 eV; formation energies were 0.5 eV off for Schottky and Frenkel pairs, nearly all in halides, and a like calculation of neutral oxygen vacancies was 0.8 eV off."}}, "run_times": {"this_property": ["Our DFT code, r²SCAN single point (10 atoms, 72 k-points): 9 s on 4 vCPUs (AMD EPYC).", "Our DFT code, HSE06 single point with band energies (10 atoms, 120 k-points, bands at 4 k-points): 76 s on 16 vCPUs (AMD EPYC).", "Our DFT code, r²SCAN single point with band energies (10 atoms, 140 k-points, bands at 4 k-points): 14 s on 4 vCPUs (AMD EPYC).", "Our DFT code, r²SCAN DFPT Γ-point phonons, permittivity and Born charges with their ground state (10 atoms, 180 k-points, further k-points of its own for the field's response): 63 s on 16 vCPUs (AMD EPYC).", "pydefect, finite-size charge corrections, 17 runs: 2 to 3 s each on 4 vCPUs, summing to 37 s.", "Its runs, timed or not, include those on the perfect crystal, and any on an element, but not those behind its hull of competing phases."]}}